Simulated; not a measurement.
{"formula": "BaIn2PaBr8", "space_group": "P2/m", "property": "magnetic ordering temperature, exchange couplings and magnons", "method": {"name": "r²SCAN+rVV10 fit to collinear orders' energies, with a classical Monte Carlo", "program": "The DFT code and UppASD 6.0.2", "known_error": "Our tests had too few crystals with such spins to give its error."}, "notes": ["These values belong to the calculated collinear order, which may well not be the real one, and another order would have others.", "The couplings are from the energies of collinear orders, with the relaxed crystal held. 14 runs were made, in cells of up to 24 atoms. The k-meshes have 10 to 12 points.", "The Curie–Weiss temperature is much rougher than an ordering temperature, and can have the wrong sign where couplings compete.", "With the same couplings, quantum spins S would have mean-field and Curie–Weiss temperatures (S + 1)/S times as large as these classical ones.", "The remaining notes are on the crystal's structure and ground state.", "Few compounds of Pa have been made, so a missing competing phase is likelier than usual.", "A partly filled 5f shell has several states in r²SCAN, and a calculation can end in one that is up to 0.1 eV per atom above the lowest, with another gap and another ranking of the magnetic orders.", "r²SCAN puts the filled 5f levels of protactinium too high and the empty ones too low, so the real gap may be much wider than r²SCAN's, as it was by 1.5 to 2 eV in our tests of three dioxides.", "With spin–orbit coupling a gap in r²SCAN+rVV10 is usually too narrow, so it needn't be nearer the real one than the gap without.", "r²SCAN+rVV10 can choose the wrong magnetic order, or give one to a crystal that really has none."], "caution": "Some of these results are doubtful; see the notes after them.", "values": {"curie_temperature_K": null}, "structure": {"cell": {"a": 7.836, "b": 9.688, "c": 6.025, "beta": 105.68}, "sites": [["Ba", "1a", 0, 0, 0], ["In", "2l", 0.5, 0.2422, 0.5], ["Pa", "1b", 0, 0.5, 0], ["Br", "2m", 0.2451, 0, 0.5214], ["Br", "2n", 0.2123, 0.5, 0.4487], ["Br", "4o", 0.2309, 0.2809, 0.953]], "relaxed_in": "r²SCAN+rVV10", "starting_structure": "a calculated one from the Alexandria database"}, "ground_state": {"method": "r²SCAN+rVV10", "program": "dft", "energy_above_hull_meV_per_atom": 74, "magnetic_order": "ferromagnetic", "kind_of_order_is_decided_in_this_method": false}, "notes_on_the_results": {"notes": ["Because of the f moments of Pa, none of the figures below is given as a value.", "They are fitted to E = −Σ J e·e over pairs of unit vectors, so a positive J favours parallel spins. There are 4 couplings, out to 9.7 Å, which take in those of longer bonds. Of the couplings, 1 is too small to tell from none, and taken as none. The fit misses the energies by 0.00 meV per spin, where those energies span 0.45 meV per spin. The spins are Pa 1.0 μB, by the orders' net moments. Spin–orbit coupling is left out, and the functional describes the f moments of Pa badly, so what follows may be far from the truth. One of the orders lies 0.09 meV per spin below the calculated order.", "The chief couplings in meV, each with the first atom's number of such neighbours: Pa–Pa +0.18 (2 at 6.02 Å), 0.00 (2 at 7.84 Å), −0.04 (2 at 8.50 Å).", "All of one atom's couplings add up to: Pa +0.28 meV.", "Cooled in UppASD, the model ends in a spiral or canted state, 0.09 meV per spin below this order. That gain is 38.3% of the cooled state's energy. In that state the Pa–Pa pairs at 7.84 Å that are parallel in this order have a mean cosine of −1.00, and the Pa–Pa pairs at 8.50 Å that are parallel in this order have a mean cosine of −1.00.", "In a classical Monte Carlo (UppASD) the cooled state orders at 0.61 K, against 1.8 K in mean field. That state isn't the collinear order that was calculated. In one direction its order has next to no stiffness, since its layers or chains are hardly coupled or since couplings cancel, and a lone layer or chain of such spins never quite orders. So the Monte Carlo's figure is only an estimate: the temperature at which the order spreads across the finite sample that was simulated, or across one of its layers. Whether and where the real crystal orders would depend on its anisotropy and on quantum fluctuations, which are left out. The Curie–Weiss temperature is +1.1 K for these classical spins.", "The remaining notes are on the crystal's structure and ground state.", "The crystal's relaxation moved far from the starting structure.", "The ground state's moments on protactinium are the spins alone, without the orbital moments that spin–orbit coupling brings. The real moments on protactinium, and their order, may be quite different, or they may vanish.", "The magnetic order is undecided, since the lowest states are too close to rank with confidence."]}, "run_times": {"this_property": ["r²SCAN+rVV10 single point, 14 runs (24 atoms, spin-polarised): from 7 s (12 k-points) to 21 s (10 k-points) on 16 vCPUs, summing to 2.9 min.", "UppASD, classical Heisenberg Monte Carlo temperature scan with the model's ground state (1 spin and 3 couplings per cell, supercells of some thousands of spins): 45 s on 16 vCPUs (AMD EPYC).", "Together these used 58 vCPU-minutes."]}}